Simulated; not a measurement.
{"material": "amorphous Sc₀.₆Ca₀.₄O₁.₃ on GaN", "family": "amorphous insulators on GaN and silicon carbide", "design": {"channel": "GaN", "host": "Sc", "guest": "Ca", "share": 0.4, "nitrogen": 0}, "what": "one periodic stack of amorphous Sc₀.₆Ca₀.₄O₁.₃ and GaN(0001), with two interfaces", "formula": "Ca20Ga120Sc30H18N120O74", "method": "Quenched from the melt with the learned potential PET-MAD, and partly relaxed in r²SCAN with the channel's inner planes held. The barriers use this stack's line-up, HSE06 edges for the channel, and dielectric-dependent PBE0 edges for the vibrating glass. The channel is two mirrored halves, whose backs are capped with hydrogen and face each other across a gap.", "check_against_measurements": {"summary": "Barriers for holes were compared with 18 photoemission values from three groups, mostly of simple oxides on GaN. A change of insulator within one group's values was 0.63 eV off, against 1.03 eV for predicting no change, but among the metal oxides alone it was hardly better than predicting no change. Barriers for electrons failed the same check (1.6 eV off, no better than no change), and oxynitrides, the interface's own dipole and the other properties are unchecked.", "properties": {"barrier for holes": {"bar": "missed, with an error in a change of 0.63 eV, where 0.5 was allowed and predicting no change gives 1.03", "least_change_taken_as_resolved": "0.65 eV"}}, "failed": {"barrier for electrons": "an error in a change of 1.63 eV, against a bar of 0.50 and 1.60 for predicting no change"}}, "known_limit": "Against 12 measured cases on GaN and SiC, ten of this method's conduction edges were within about 0.8 eV, as often high as low. MgO's was about 3 eV too low, and that of an oxide of Al and Ti 1.5 eV too high. So a change in the barrier for electrons between insulators was no better than predicting none.", "caveats": ["By our own rule, a cell is partly crystallised if its cations' strongest Bragg peak is over half a perfect crystal's. Glassy ones have 0.15 to 0.4 of it, and some lie between.", "The hybrid's gaps of these glasses can miss those of real films by about 2 eV either way. Silica's is 9.9 eV against a measured 8.9 (Afanas'ev and Stesmans, 2000), and MgO's barriers on GaN are 2.3 eV for holes and 0.1 for electrons, against a measured 1.2 and 2.8 (Supardan and colleagues, 2019)."], "quench_ps": 13.8, "partly_crystallised": false, "strongest_bragg_peak_of_the_cations": 0.341, "barriers_ev": {"electrons": 1.56, "holes": 0.94}, "r2scan_gap_at_one_k_point_ev": 2.409, "largest_force_left_ev_angstrom": 0.061, "structure_from_learned_potential": {"lattice_angstrom": [[9.567, 5.524, 0.0], [-9.567, 5.524, 0.0], [0.0, 0.0, 47.202]], "sites_fractional": [["Ga", 0.9967, 0.504, 0.5917], ["Ga", 0.1637, 0.833, 0.5929], ["Ga", 0.9991, 0.0005, 0.5932], ["Ga", 0.1694, 0.3365, 0.5908], ["Ga", 0.3328, 0.667, 0.5957], ["Ga", 0.3341, 0.1682, 0.5934], ["Ga", 0.4981, 0.5007, 0.5977], ["Ga", 0.6644, 0.832, 0.5956], ["Ga", 0.4982, 0.9981, 0.5942], ["Ga", 0.6641, 0.3346, 0.5955], ["Ga", 0.8296, 0.6671, 0.5959], ["Ga", 0.8295, 0.1662, 0.5915], ["N", 0.1667, 0.6678, 0.5802], ["N", 0.3319, 0.9997, 0.5806], ["N", 0.1662, 0.1661, 0.5799], ["N", 0.3365, 0.5042, 0.5807], ["N", 0.4995, 0.8329, 0.5812], ["N", 0.4995, 0.3357, 0.5814], ["N", 0.6646, 0.6665, 0.5818], ["N", 0.8311, 0.9988, 0.5806], ["N", 0.6626, 0.1675, 0.5806], ["N", 0.8285, 0.5013, 0.5808], ["N", 0.9961, 0.8319, 0.5807], ["N", 0.9983, 0.3355, 0.5801], ["Ga", 0.1677, 0.667, 0.5391], ["Ga", 0.3335, 0.0002, 0.5393], ["Ga", 0.1667, 0.166, 0.5387], ["Ga", 0.3355, 0.502, 0.5396], ["Ga", 0.5002, 0.8332, 0.5398], ["Ga", 0.5003, 0.3346, 0.54], ["Ga", 0.6662, 0.6663, 0.5403], ["Ga", 0.8326, 0.9988, 0.5392], ["Ga", 0.6654, 0.1672, 0.5392], ["Ga", 0.8318, 0.5002, 0.5394], ["Ga", 0.9989, 0.8324, 0.5393], ["Ga", 0.9998, 0.3336, 0.5386], ["N", 0.0, 0.5, 0.5258], ["N", 0.1667, 0.8333, 0.5258], ["N", 0.0, 0.0, 0.5258], ["N", 0.1667, 0.3333, 0.5258], ["N", 0.3333, 0.6667, 0.5258], ["N", 0.3333, 0.1667, 0.5258], ["N", 0.5, 0.5, 0.5258], ["N", 0.6667, 0.8333, 0.5258], ["N", 0.5, 0.0, 0.5258], ["N", 0.6667, 0.3333, 0.5258], ["N", 0.8333, 0.6667, 0.5258], ["N", 0.8333, 0.1667, 0.5258], ["Ga", 0.0, 0.5, 0.4844], ["Ga", 0.1667, 0.8333, 0.4844], ["Ga", 0.0, 0.0, 0.4844], ["Ga", 0.1667, 0.3333, 0.4844], ["Ga", 0.3333, 0.6667, 0.4844], ["Ga", 0.3333, 0.1667, 0.4844], ["Ga", 0.5, 0.5, 0.4844], ["Ga", 0.6667, 0.8333, 0.4844], ["Ga", 0.5, 0.0, 0.4844], ["Ga", 0.6667, 0.3333, 0.4844], ["Ga", 0.8333, 0.6667, 0.4844], ["Ga", 0.8333, 0.1667, 0.4844], ["N", 0.1667, 0.6667, 0.4708], ["N", 0.3333, 1.0, 0.4708], ["N", 0.1667, 0.1667, 0.4708], ["N", 0.3333, 0.5, 0.4708], ["N", 0.5, 0.8333, 0.4708], ["N", 0.5, 0.3333, 0.4708], ["N", 0.6667, 0.6667, 0.4708], ["N", 0.8333, 1.0, 0.4708], ["N", 0.6667, 0.1667, 0.4708], ["N", 0.8333, 0.5, 0.4708], ["N", 0.0, 0.8333, 0.4708], ["N", 1.0, 0.3333, 0.4708], ["Ga", 0.1667, 0.6667, 0.4293], ["Ga", 0.3333, 1.0, 0.4293], ["Ga", 0.1667, 0.1667, 0.4293], ["Ga", 0.3333, 0.5, 0.4293], ["Ga", 0.5, 0.8333, 0.4293], ["Ga", 0.5, 0.3333, 0.4293], ["Ga", 0.6667, 0.6667, 0.4293], ["Ga", 0.8333, 1.0, 0.4293], ["Ga", 0.6667, 0.1667, 0.4293], ["Ga", 0.8333, 0.5, 0.4293], ["Ga", 0.0, 0.8333, 0.4293], ["Ga", 1.0, 0.3333, 0.4293], ["N", 0.0, 0.5, 0.4158], ["N", 0.1667, 0.8333, 0.4158], ["N", 0.0, 0.0, 0.4158], ["N", 0.1667, 0.3333, 0.4158], ["N", 0.3333, 0.6667, 0.4158], ["N", 0.3333, 0.1667, 0.4158], ["N", 0.5, 0.5, 0.4158], ["N", 0.6667, 0.8333, 0.4158], ["N", 0.5, 0.0, 0.4158], ["N", 0.6667, 0.3333, 0.4158], ["N", 0.8333, 0.6667, 0.4158], ["N", 0.8333, 0.1667, 0.4158], ["Ga", 0.0, 0.5, 0.3743], ["Ga", 0.1667, 0.8333, 0.3743], ["Ga", 0.0, 0.0, 0.3743], ["Ga", 0.1667, 0.3333, 0.3743], ["Ga", 0.3333, 0.6667, 0.3743], ["Ga", 0.3333, 0.1667, 0.3743], ["Ga", 0.5, 0.5, 0.3743], ["Ga", 0.6667, 0.8333, 0.3743], ["Ga", 0.5, 0.0, 0.3743], ["Ga", 0.6667, 0.3333, 0.3743], ["Ga", 0.8333, 0.6667, 0.3743], ["Ga", 0.8333, 0.1667, 0.3743], ["N", 0.1667, 0.6667, 0.3608], ["N", 0.3333, 1.0, 0.3608], ["N", 0.1667, 0.1667, 0.3608], ["N", 0.3333, 0.5, 0.3608], ["N", 0.5, 0.8333, 0.3608], ["N", 0.5, 0.3333, 0.3608], ["N", 0.6667, 0.6667, 0.3608], ["N", 0.8333, 1.0, 0.3608], ["N", 0.6667, 0.1667, 0.3608], ["N", 0.8333, 0.5, 0.3608], ["N", 0.0, 0.8333, 0.3608], ["N", 1.0, 0.3333, 0.3608], ["H", 0.3333, 1.0, 0.3392], ["H", 0.1667, 0.1667, 0.3392], ["H", 0.3333, 0.5, 0.3392], ["H", 0.5, 0.8333, 0.3392], ["H", 0.6667, 0.6667, 0.3392], ["H", 0.6667, 0.1667, 0.3392], ["H", 0.8333, 0.5, 0.3392], ["H", 0.0, 0.8333, 0.3392], ["H", 1.0, 0.3333, 0.3392], ["Ga", 0.9994, 0.5037, 0.9993], ["Ga", 0.1675, 0.8351, 0.999], ["Ga", 0.9969, 0.9984, 0.0014], ["Ga", 0.1685, 0.3324, 0.9999], ["Ga", 0.3329, 0.6706, 0.9994], ["Ga", 0.333, 0.1652, 0.9992], ["Ga", 0.5019, 0.5014, 0.0082], ["Ga", 0.6667, 0.8359, 0.9984], ["Ga", 0.4999, 0.0009, 0.9986], ["Ga", 0.6684, 0.3314, 0.9991], ["Ga", 0.8314, 0.6654, 0.9994], ["Ga", 0.8299, 0.1636, 0.9989], ["N", 0.1665, 0.668, 0.0136], ["N", 0.3341, 0.0009, 0.0134], ["N", 0.1671, 0.1664, 0.0137], ["N", 0.3332, 0.5018, 0.0134], ["N", 0.4998, 0.8344, 0.013], ["N", 0.5002, 0.3324, 0.0132], ["N", 0.6666, 0.6702, 0.0141], ["N", 0.8316, 0.9998, 0.014], ["N", 0.6657, 0.1651, 0.0137], ["N", 0.8315, 0.4989, 0.0137], ["N", 0.9995, 0.8324, 0.0134], ["N", 0.0005, 0.3338, 0.012], ["Ga", 0.1664, 0.6671, 0.0547], ["Ga", 0.3336, 0.9996, 0.0546], ["Ga", 0.1668, 0.1664, 0.055], ["Ga", 0.3313, 0.5005, 0.0558], ["Ga", 0.5004, 0.8341, 0.0544], ["Ga", 0.5002, 0.3307, 0.0556], ["Ga", 0.6694, 0.6699, 0.0558], ["Ga", 0.8329, 0.0002, 0.0549], ["Ga", 0.6666, 0.1659, 0.0547], ["Ga", 0.8332, 0.4997, 0.0547], ["Ga", 0.0007, 0.8331, 0.0547], ["Ga", 0.9992, 0.3332, 0.0542], ["N", 0.0, 0.5, 0.0686], ["N", 0.1667, 0.8333, 0.0686], ["N", 0.0, 0.0, 0.0686], ["N", 0.1667, 0.3333, 0.0686], ["N", 0.3333, 0.6667, 0.0686], ["N", 0.3333, 0.1667, 0.0686], ["N", 0.5, 0.5, 0.0686], ["N", 0.6667, 0.8333, 0.0686], ["N", 0.5, 0.0, 0.0686], ["N", 0.6667, 0.3333, 0.0686], ["N", 0.8333, 0.6667, 0.0686], ["N", 0.8333, 0.1667, 0.0686], ["Ga", 0.0, 0.5, 0.11], ["Ga", 0.1667, 0.8333, 0.11], ["Ga", 0.0, 0.0, 0.11], ["Ga", 0.1667, 0.3333, 0.11], ["Ga", 0.3333, 0.6667, 0.11], ["Ga", 0.3333, 0.1667, 0.11], ["Ga", 0.5, 0.5, 0.11], ["Ga", 0.6667, 0.8333, 0.11], ["Ga", 0.5, 0.0, 0.11], ["Ga", 0.6667, 0.3333, 0.11], ["Ga", 0.8333, 0.6667, 0.11], ["Ga", 0.8333, 0.1667, 0.11], ["N", 0.1667, 0.6667, 0.1236], ["N", 0.3333, 1.0, 0.1236], ["N", 0.1667, 0.1667, 0.1236], ["N", 0.3333, 0.5, 0.1236], ["N", 0.5, 0.8333, 0.1236], ["N", 0.5, 0.3333, 0.1236], ["N", 0.6667, 0.6667, 0.1236], ["N", 0.8333, 1.0, 0.1236], ["N", 0.6667, 0.1667, 0.1236], ["N", 0.8333, 0.5, 0.1236], ["N", 0.0, 0.8333, 0.1236], ["N", 1.0, 0.3333, 0.1236], ["Ga", 0.1667, 0.6667, 0.1651], ["Ga", 0.3333, 1.0, 0.1651], ["Ga", 0.1667, 0.1667, 0.1651], ["Ga", 0.3333, 0.5, 0.1651], ["Ga", 0.5, 0.8333, 0.1651], ["Ga", 0.5, 0.3333, 0.1651], ["Ga", 0.6667, 0.6667, 0.1651], ["Ga", 0.8333, 1.0, 0.1651], ["Ga", 0.6667, 0.1667, 0.1651], ["Ga", 0.8333, 0.5, 0.1651], ["Ga", 0.0, 0.8333, 0.1651], ["Ga", 1.0, 0.3333, 0.1651], ["N", 0.0, 0.5, 0.1786], ["N", 0.1667, 0.8333, 0.1786], ["N", 0.0, 0.0, 0.1786], ["N", 0.1667, 0.3333, 0.1786], ["N", 0.3333, 0.6667, 0.1786], ["N", 0.3333, 0.1667, 0.1786], ["N", 0.5, 0.5, 0.1786], ["N", 0.6667, 0.8333, 0.1786], ["N", 0.5, 0.0, 0.1786], ["N", 0.6667, 0.3333, 0.1786], ["N", 0.8333, 0.6667, 0.1786], ["N", 0.8333, 0.1667, 0.1786], ["Ga", 0.0, 0.5, 0.2201], ["Ga", 0.1667, 0.8333, 0.2201], ["Ga", 0.0, 0.0, 0.2201], ["Ga", 0.1667, 0.3333, 0.2201], ["Ga", 0.3333, 0.6667, 0.2201], ["Ga", 0.3333, 0.1667, 0.2201], ["Ga", 0.5, 0.5, 0.2201], ["Ga", 0.6667, 0.8333, 0.2201], ["Ga", 0.5, 0.0, 0.2201], ["Ga", 0.6667, 0.3333, 0.2201], ["Ga", 0.8333, 0.6667, 0.2201], ["Ga", 0.8333, 0.1667, 0.2201], ["N", 0.1667, 0.6667, 0.2336], ["N", 0.3333, 1.0, 0.2336], ["N", 0.1667, 0.1667, 0.2336], ["N", 0.3333, 0.5, 0.2336], ["N", 0.5, 0.8333, 0.2336], ["N", 0.5, 0.3333, 0.2336], ["N", 0.6667, 0.6667, 0.2336], ["N", 0.8333, 1.0, 0.2336], ["N", 0.6667, 0.1667, 0.2336], ["N", 0.8333, 0.5, 0.2336], ["N", 0.0, 0.8333, 0.2336], ["N", 1.0, 0.3333, 0.2336], ["H", 0.3333, 1.0, 0.2553], ["H", 0.1667, 0.1667, 0.2553], ["H", 0.3333, 0.5, 0.2553], ["H", 0.5, 0.8333, 0.2553], ["H", 0.6667, 0.6667, 0.2553], ["H", 0.6667, 0.1667, 0.2553], ["H", 0.8333, 0.5, 0.2553], ["H", 0.0, 0.8333, 0.2553], ["H", 1.0, 0.3333, 0.2553], ["Ca", 0.3554, 0.5127, 0.9343], ["Ca", 0.5691, 0.4185, 0.7813], ["O", 0.825, 0.3229, 0.6812], ["O", 0.6894, 0.5026, 0.6882], ["O", 0.1781, 0.523, 0.9113], ["O", 0.0004, 0.0026, 0.6329], ["O", 0.275, 0.5331, 0.8216], ["Sc", 0.1117, 0.638, 0.7183], ["O", 0.4981, 0.0061, 0.9594], ["O", 0.1092, 0.4939, 0.6817], ["Sc", 0.7371, 0.2598, 0.8127], ["Sc", 0.6627, 0.1703, 0.9348], ["O", 0.9633, 0.4311, 0.7366], ["O", 0.1252, 0.6147, 0.7904], ["O", 0.491, 0.9466, 0.7337], ["O", 0.0439, 0.7413, 0.7426], ["O", 0.0596, 0.0429, 0.8042], ["O", 0.3301, 0.6656, 0.9604], ["O", 0.6713, 0.337, 0.6351], ["Sc", 0.8476, 0.1725, 0.8775], ["O", 0.1641, 0.0029, 0.6779], ["Ca", 0.5268, 0.7077, 0.815], ["O", 0.3172, 0.9299, 0.8471], ["O", 0.7135, 0.7402, 0.8408], ["O", 0.0, 0.1866, 0.674], ["O", 0.6901, 0.0052, 0.9052], ["Sc", 0.2752, 0.7916, 0.813], ["O", 0.9363, 0.1481, 0.7291], ["O", 0.2618, 0.9433, 0.7902], ["Sc", 0.9816, 0.3241, 0.7042], ["Ca", 0.0095, 0.3364, 0.9384], ["O", 0.8355, 0.6697, 0.6358], ["O", 0.9909, 0.5065, 0.6315], ["O", 0.9023, 0.04, 0.8532], ["O", 0.9298, 0.7639, 0.7938], ["O", 0.005, 0.5174, 0.9603], ["Ca", 0.3046, 0.1055, 0.8279], ["O", 0.0195, 0.339, 0.8584], ["O", 0.1728, 0.0154, 0.9125], ["O", 0.0178, 0.672, 0.9087], ["Sc", 0.1564, 0.1496, 0.9416], ["O", 0.1921, 0.1857, 0.8557], ["O", 0.4936, 0.003, 0.6336], ["O", 0.1563, 0.8318, 0.6326], ["O", 0.4875, 0.1397, 0.6806], ["Sc", 0.3429, 0.015, 0.9338], ["O", 0.6724, 0.8405, 0.635], ["Sc", 0.4579, 0.7538, 0.7427], ["Ca", 0.8311, 0.6799, 0.7196], ["O", 0.4323, 0.8088, 0.7879], ["O", 0.6888, 0.024, 0.6776], ["O", 0.3269, 0.1636, 0.6329], ["Sc", 0.8264, 0.5005, 0.6601], ["O", 0.0125, 0.1579, 0.9129], ["Sc", 0.0002, 0.8374, 0.6585], ["Sc", 0.007, 0.3432, 0.6466], ["O", 0.1922, 0.3321, 0.9607], ["Sc", 0.0555, 0.0722, 0.7065], ["Ca", 0.3122, 0.3108, 0.7382], ["Ca", 0.9842, 0.4913, 0.8832], ["O", 0.8308, 0.3105, 0.9088], ["O", 0.2847, 0.8221, 0.683], ["Ca", 0.4938, 0.059, 0.7741], ["O", 0.4735, 0.2426, 0.7456], ["O", 0.2637, 0.6256, 0.7374], ["O", 0.1523, 0.0537, 0.739], ["Ca", 0.4851, 0.3366, 0.6656], ["Sc", 0.8313, 0.0077, 0.6547], ["O", 0.5742, 0.7565, 0.7089], ["Sc", 0.1635, 0.6669, 0.6552], ["Sc", 0.0575, 0.478, 0.8242], ["O", 0.5052, 0.6593, 0.9023], ["O", 0.9927, 0.0042, 0.962], ["Sc", 0.1746, 0.1849, 0.6532], ["O", 0.6679, 0.3166, 0.9608], ["O", 0.882, 0.8871, 0.6869], ["Sc", 0.1665, 0.8177, 0.8764], ["Ca", 0.4859, 0.8227, 0.6678], ["O", 0.9884, 0.6679, 0.6822], ["Sc", 0.9337, 0.598, 0.7781], ["Ca", 0.5012, 0.8319, 0.9326], ["Sc", 0.9475, 0.2675, 0.7642], ["O", 0.5015, 0.5006, 0.636], ["O", 0.8497, 0.8737, 0.9045], ["Ca", 0.6499, 0.666, 0.664], ["O", 0.7143, 0.1679, 0.85], ["O", 0.8147, 0.6582, 0.9618], ["Ca", 0.5149, 0.0051, 0.8719], ["O", 0.0375, 0.8743, 0.8587], ["O", 0.5047, 0.1313, 0.9096], ["Sc", 0.0559, 0.1962, 0.8305], ["O", 0.3115, 0.8376, 0.9084], ["O", 0.6726, 0.8454, 0.96], ["O", 0.1615, 0.3303, 0.6297], ["O", 0.461, 0.5666, 0.7705], ["Sc", 0.6555, 0.1641, 0.6575], ["O", 0.7341, 0.1923, 0.7685], ["O", 0.9565, 0.2795, 0.8056], ["Sc", 0.0462, 0.0354, 0.8825], ["Ca", 0.3394, 0.0257, 0.7179], ["Sc", 0.9096, 0.8616, 0.8286], ["Ca", 0.3183, 0.6073, 0.8706], ["Sc", 0.3266, 0.9966, 0.6549], ["O", 0.5091, 0.806, 0.8554], ["Ca", 0.707, 0.9922, 0.7217], ["O", 0.8296, 0.1718, 0.631], ["O", 0.7576, 0.5183, 0.7545], ["Sc", 0.264, 0.5328, 0.7779], ["Sc", 0.6656, 0.8015, 0.8781], ["Sc", 0.1692, 0.6732, 0.9365], ["Sc", 0.0929, 0.929, 0.7737], ["Ca", 0.8118, 0.4977, 0.9363], ["O", 0.1589, 0.3432, 0.7639], ["O", 0.8217, 0.1528, 0.9597], ["O", 0.3247, 0.1593, 0.9603], ["O", 0.5415, 0.2334, 0.8082], ["Ca", 0.6931, 0.3295, 0.7274], ["O", 0.1393, 0.6527, 0.8516], ["O", 0.8646, 0.4653, 0.8132], ["O", 0.2572, 0.261, 0.692], ["Ca", 0.9786, 0.8193, 0.9354], ["O", 0.3222, 0.6778, 0.6342], ["O", 0.1766, 0.8392, 0.9599], ["Sc", 0.8255, 0.9896, 0.9353]]}, "structure_after_r2scan": {"lattice_angstrom": [[9.567, 5.524, 0.0], [-9.567, 5.524, 0.0], [0.0, 0.0, 47.202]], "sites_fractional": [["Ga", 0.9979, 0.5052, 0.5921], ["Ga", 0.1645, 0.8338, 0.5933], ["Ga", 0.9998, 0.0012, 0.5934], ["Ga", 0.1703, 0.3372, 0.5912], ["Ga", 0.3336, 0.6684, 0.5958], ["Ga", 0.335, 0.1691, 0.5937], ["Ga", 0.4992, 0.5017, 0.598], ["Ga", 0.6649, 0.8327, 0.5958], ["Ga", 0.4989, 0.9992, 0.5944], ["Ga", 0.665, 0.3356, 0.5956], ["Ga", 0.8303, 0.6678, 0.5961], ["Ga", 0.8304, 0.1671, 0.5918], ["N", 0.1674, 0.669, 0.5804], ["N", 0.3324, 0.0004, 0.5808], ["N", 0.167, 0.1668, 0.5801], ["N", 0.3372, 0.5052, 0.5809], ["N", 0.5004, 0.8341, 0.5813], ["N", 0.5003, 0.3365, 0.5815], ["N", 0.6655, 0.6674, 0.582], ["N", 0.8319, 0.9998, 0.5807], ["N", 0.6636, 0.1686, 0.5808], ["N", 0.8296, 0.5022, 0.581], ["N", 0.997, 0.8328, 0.581], ["N", 0.9993, 0.3366, 0.5802], ["Ga", 0.1678, 0.6673, 0.5393], ["Ga", 0.3335, 0.0002, 0.5395], ["Ga", 0.1669, 0.1662, 0.5389], ["Ga", 0.3357, 0.5021, 0.5398], ["Ga", 0.5003, 0.8333, 0.5399], ["Ga", 0.5005, 0.3348, 0.5401], ["Ga", 0.6663, 0.6664, 0.5405], ["Ga", 0.8325, 0.9989, 0.5394], ["Ga", 0.6654, 0.1672, 0.5394], ["Ga", 0.8319, 0.5004, 0.5396], ["Ga", 0.9989, 0.8324, 0.5396], ["Ga", 0.9999, 0.3339, 0.5388], ["N", 0.0, 0.5, 0.5258], ["N", 0.1667, 0.8333, 0.5258], ["N", 0.0, 0.0, 0.5258], ["N", 0.1667, 0.3333, 0.5258], ["N", 0.3333, 0.6667, 0.5258], ["N", 0.3333, 0.1667, 0.5258], ["N", 0.5, 0.5, 0.5258], ["N", 0.6667, 0.8333, 0.5258], ["N", 0.5, 0.0, 0.5258], ["N", 0.6667, 0.3333, 0.5258], ["N", 0.8333, 0.6667, 0.5258], ["N", 0.8333, 0.1667, 0.5258], ["Ga", 0.0, 0.5, 0.4844], ["Ga", 0.1667, 0.8333, 0.4844], ["Ga", 0.0, 0.0, 0.4844], ["Ga", 0.1667, 0.3333, 0.4844], ["Ga", 0.3333, 0.6667, 0.4844], ["Ga", 0.3333, 0.1667, 0.4844], ["Ga", 0.5, 0.5, 0.4844], ["Ga", 0.6667, 0.8333, 0.4844], ["Ga", 0.5, 0.0, 0.4844], ["Ga", 0.6667, 0.3333, 0.4844], ["Ga", 0.8333, 0.6667, 0.4844], ["Ga", 0.8333, 0.1667, 0.4844], ["N", 0.1667, 0.6667, 0.4708], ["N", 0.3333, 1.0, 0.4708], ["N", 0.1667, 0.1667, 0.4708], ["N", 0.3333, 0.5, 0.4708], ["N", 0.5, 0.8333, 0.4708], ["N", 0.5, 0.3333, 0.4708], ["N", 0.6667, 0.6667, 0.4708], ["N", 0.8333, 1.0, 0.4708], ["N", 0.6667, 0.1667, 0.4708], ["N", 0.8333, 0.5, 0.4708], ["N", 0.0, 0.8333, 0.4708], ["N", 1.0, 0.3333, 0.4708], ["Ga", 0.1667, 0.6667, 0.4293], ["Ga", 0.3333, 1.0, 0.4293], ["Ga", 0.1667, 0.1667, 0.4293], ["Ga", 0.3333, 0.5, 0.4293], ["Ga", 0.5, 0.8333, 0.4293], ["Ga", 0.5, 0.3333, 0.4293], ["Ga", 0.6667, 0.6667, 0.4293], ["Ga", 0.8333, 1.0, 0.4293], ["Ga", 0.6667, 0.1667, 0.4293], ["Ga", 0.8333, 0.5, 0.4293], ["Ga", 0.0, 0.8333, 0.4293], ["Ga", 1.0, 0.3333, 0.4293], ["N", 0.0, 0.5, 0.4158], ["N", 0.1667, 0.8333, 0.4158], ["N", 0.0, 0.0, 0.4158], ["N", 0.1667, 0.3333, 0.4158], ["N", 0.3333, 0.6667, 0.4158], ["N", 0.3333, 0.1667, 0.4158], ["N", 0.5, 0.5, 0.4158], ["N", 0.6667, 0.8333, 0.4158], ["N", 0.5, 0.0, 0.4158], ["N", 0.6667, 0.3333, 0.4158], ["N", 0.8333, 0.6667, 0.4158], ["N", 0.8333, 0.1667, 0.4158], ["Ga", 0.0, 0.5, 0.3743], ["Ga", 0.1667, 0.8333, 0.3743], ["Ga", 0.0, 0.0, 0.3743], ["Ga", 0.1667, 0.3333, 0.3743], ["Ga", 0.3333, 0.6667, 0.3743], ["Ga", 0.3333, 0.1667, 0.3743], ["Ga", 0.5, 0.5, 0.3743], ["Ga", 0.6667, 0.8333, 0.3743], ["Ga", 0.5, 0.0, 0.3743], ["Ga", 0.6667, 0.3333, 0.3743], ["Ga", 0.8333, 0.6667, 0.3743], ["Ga", 0.8333, 0.1667, 0.3743], ["N", 0.1667, 0.6667, 0.3608], ["N", 0.3333, 1.0, 0.3608], ["N", 0.1667, 0.1667, 0.3608], ["N", 0.3333, 0.5, 0.3608], ["N", 0.5, 0.8333, 0.3608], ["N", 0.5, 0.3333, 0.3608], ["N", 0.6667, 0.6667, 0.3608], ["N", 0.8333, 1.0, 0.3608], ["N", 0.6667, 0.1667, 0.3608], ["N", 0.8333, 0.5, 0.3608], ["N", 0.0, 0.8333, 0.3608], ["N", 1.0, 0.3333, 0.3608], ["H", 0.3333, 1.0, 0.3392], ["H", 0.1667, 0.1667, 0.3392], ["H", 0.3333, 0.5, 0.3392], ["H", 0.5, 0.8333, 0.3392], ["H", 0.6667, 0.6667, 0.3392], ["H", 0.6667, 0.1667, 0.3392], ["H", 0.8333, 0.5, 0.3392], ["H", 0.0, 0.8333, 0.3392], ["H", 1.0, 0.3333, 0.3392], ["Ga", 0.0012, 0.5015, 0.9994], ["Ga", 0.1692, 0.8329, 0.9991], ["Ga", 0.998, 0.996, 0.0016], ["Ga", 0.1702, 0.3302, 1.0], ["Ga", 0.3347, 0.6683, 0.9994], ["Ga", 0.3341, 0.1627, 0.9995], ["Ga", 0.5035, 0.5, 0.0081], ["Ga", 0.6682, 0.8342, 0.9986], ["Ga", 0.5013, 0.999, 0.9988], ["Ga", 0.6699, 0.3295, 0.999], ["Ga", 0.8324, 0.6629, 0.9993], ["Ga", 0.8313, 0.1616, 0.9989], ["N", 0.1685, 0.6662, 0.0136], ["N", 0.3355, 0.9987, 0.0135], ["N", 0.1682, 0.1641, 0.0139], ["N", 0.3345, 0.4998, 0.0136], ["N", 0.5012, 0.8326, 0.0131], ["N", 0.5016, 0.3308, 0.0132], ["N", 0.6685, 0.6687, 0.0141], ["N", 0.8332, 0.9983, 0.0141], ["N", 0.6672, 0.1634, 0.0136], ["N", 0.8332, 0.4969, 0.0137], ["N", 0.0009, 0.8302, 0.0134], ["N", 0.002, 0.3317, 0.0121], ["Ga", 0.1666, 0.6669, 0.0546], ["Ga", 0.3337, 0.9991, 0.0545], ["Ga", 0.1668, 0.1661, 0.0549], ["Ga", 0.3314, 0.5004, 0.0557], ["Ga", 0.5004, 0.8339, 0.0543], ["Ga", 0.5004, 0.3305, 0.0555], ["Ga", 0.6695, 0.6699, 0.0557], ["Ga", 0.8331, 0.0003, 0.0549], ["Ga", 0.6667, 0.1657, 0.0545], ["Ga", 0.8335, 0.4996, 0.0546], ["Ga", 0.0007, 0.8328, 0.0546], ["Ga", 0.9994, 0.3329, 0.0541], ["N", 0.0, 0.5, 0.0686], ["N", 0.1667, 0.8333, 0.0686], ["N", 0.0, 0.0, 0.0686], ["N", 0.1667, 0.3333, 0.0686], ["N", 0.3333, 0.6667, 0.0686], ["N", 0.3333, 0.1667, 0.0686], ["N", 0.5, 0.5, 0.0686], ["N", 0.6667, 0.8333, 0.0686], ["N", 0.5, 0.0, 0.0686], ["N", 0.6667, 0.3333, 0.0686], ["N", 0.8333, 0.6667, 0.0686], ["N", 0.8333, 0.1667, 0.0686], ["Ga", 0.0, 0.5, 0.11], ["Ga", 0.1667, 0.8333, 0.11], ["Ga", 0.0, 0.0, 0.11], ["Ga", 0.1667, 0.3333, 0.11], ["Ga", 0.3333, 0.6667, 0.11], ["Ga", 0.3333, 0.1667, 0.11], ["Ga", 0.5, 0.5, 0.11], ["Ga", 0.6667, 0.8333, 0.11], ["Ga", 0.5, 0.0, 0.11], ["Ga", 0.6667, 0.3333, 0.11], ["Ga", 0.8333, 0.6667, 0.11], ["Ga", 0.8333, 0.1667, 0.11], ["N", 0.1667, 0.6667, 0.1236], ["N", 0.3333, 1.0, 0.1236], ["N", 0.1667, 0.1667, 0.1236], ["N", 0.3333, 0.5, 0.1236], ["N", 0.5, 0.8333, 0.1236], ["N", 0.5, 0.3333, 0.1236], ["N", 0.6667, 0.6667, 0.1236], ["N", 0.8333, 1.0, 0.1236], ["N", 0.6667, 0.1667, 0.1236], ["N", 0.8333, 0.5, 0.1236], ["N", 0.0, 0.8333, 0.1236], ["N", 1.0, 0.3333, 0.1236], ["Ga", 0.1667, 0.6667, 0.1651], ["Ga", 0.3333, 1.0, 0.1651], ["Ga", 0.1667, 0.1667, 0.1651], ["Ga", 0.3333, 0.5, 0.1651], ["Ga", 0.5, 0.8333, 0.1651], ["Ga", 0.5, 0.3333, 0.1651], ["Ga", 0.6667, 0.6667, 0.1651], ["Ga", 0.8333, 1.0, 0.1651], ["Ga", 0.6667, 0.1667, 0.1651], ["Ga", 0.8333, 0.5, 0.1651], ["Ga", 0.0, 0.8333, 0.1651], ["Ga", 1.0, 0.3333, 0.1651], ["N", 0.0, 0.5, 0.1786], ["N", 0.1667, 0.8333, 0.1786], ["N", 0.0, 0.0, 0.1786], ["N", 0.1667, 0.3333, 0.1786], ["N", 0.3333, 0.6667, 0.1786], ["N", 0.3333, 0.1667, 0.1786], ["N", 0.5, 0.5, 0.1786], ["N", 0.6667, 0.8333, 0.1786], ["N", 0.5, 0.0, 0.1786], ["N", 0.6667, 0.3333, 0.1786], ["N", 0.8333, 0.6667, 0.1786], ["N", 0.8333, 0.1667, 0.1786], ["Ga", 0.0, 0.5, 0.2201], ["Ga", 0.1667, 0.8333, 0.2201], ["Ga", 0.0, 0.0, 0.2201], ["Ga", 0.1667, 0.3333, 0.2201], ["Ga", 0.3333, 0.6667, 0.2201], ["Ga", 0.3333, 0.1667, 0.2201], ["Ga", 0.5, 0.5, 0.2201], ["Ga", 0.6667, 0.8333, 0.2201], ["Ga", 0.5, 0.0, 0.2201], ["Ga", 0.6667, 0.3333, 0.2201], ["Ga", 0.8333, 0.6667, 0.2201], ["Ga", 0.8333, 0.1667, 0.2201], ["N", 0.1667, 0.6667, 0.2336], ["N", 0.3333, 1.0, 0.2336], ["N", 0.1667, 0.1667, 0.2336], ["N", 0.3333, 0.5, 0.2336], ["N", 0.5, 0.8333, 0.2336], ["N", 0.5, 0.3333, 0.2336], ["N", 0.6667, 0.6667, 0.2336], ["N", 0.8333, 1.0, 0.2336], ["N", 0.6667, 0.1667, 0.2336], ["N", 0.8333, 0.5, 0.2336], ["N", 0.0, 0.8333, 0.2336], ["N", 1.0, 0.3333, 0.2336], ["H", 0.3333, 1.0, 0.2553], ["H", 0.1667, 0.1667, 0.2553], ["H", 0.3333, 0.5, 0.2553], ["H", 0.5, 0.8333, 0.2553], ["H", 0.6667, 0.6667, 0.2553], ["H", 0.6667, 0.1667, 0.2553], ["H", 0.8333, 0.5, 0.2553], ["H", 0.0, 0.8333, 0.2553], ["H", 1.0, 0.3333, 0.2553], ["Ca", 0.3576, 0.5066, 0.9339], ["Ca", 0.5706, 0.4132, 0.7812], ["O", 0.8297, 0.325, 0.6809], ["O", 0.6921, 0.5032, 0.6886], ["O", 0.1806, 0.5179, 0.9115], ["O", 0.0011, 0.0028, 0.633], ["O", 0.2768, 0.5248, 0.8218], ["Sc", 0.1122, 0.6357, 0.7193], ["O", 0.5004, 0.0018, 0.9597], ["O", 0.1124, 0.4952, 0.6822], ["Sc", 0.7417, 0.2592, 0.8131], ["Sc", 0.6646, 0.1662, 0.935], ["O", 0.9653, 0.4303, 0.7367], ["O", 0.1287, 0.6133, 0.791], ["O", 0.4988, 0.9451, 0.7347], ["O", 0.0451, 0.7396, 0.7436], ["O", 0.0683, 0.0448, 0.8048], ["O", 0.3335, 0.6603, 0.9605], ["O", 0.6733, 0.3388, 0.6351], ["Sc", 0.8493, 0.1682, 0.8775], ["O", 0.1644, 0.0038, 0.6777], ["Ca", 0.53, 0.7032, 0.8155], ["O", 0.3207, 0.9277, 0.8474], ["O", 0.7186, 0.7399, 0.8414], ["O", 0.0027, 0.1869, 0.6742], ["O", 0.6921, 1.0, 0.9053], ["Sc", 0.2785, 0.7909, 0.8133], ["O", 0.9392, 0.1476, 0.7292], ["O", 0.2675, 0.9432, 0.7905], ["Sc", 0.985, 0.3242, 0.7044], ["Ca", 0.0123, 0.3318, 0.9383], ["O", 0.8368, 0.6703, 0.636], ["O", 0.9941, 0.5085, 0.6319], ["O", 0.9076, 0.0383, 0.8536], ["O", 0.9347, 0.7655, 0.7943], ["O", 0.0079, 0.5127, 0.9605], ["Ca", 0.3069, 0.1034, 0.8283], ["O", 0.0212, 0.3355, 0.8588], ["O", 0.1744, 0.0103, 0.913], ["O", 0.0212, 0.6676, 0.909], ["Sc", 0.1582, 0.1448, 0.942], ["O", 0.1967, 0.1855, 0.8568], ["O", 0.4952, 0.0056, 0.6337], ["O", 0.158, 0.8329, 0.633], ["O", 0.4901, 0.1414, 0.681], ["Sc", 0.3441, 0.0097, 0.9342], ["O", 0.6734, 0.8415, 0.6351], ["Sc", 0.4625, 0.7492, 0.7428], ["Ca", 0.8344, 0.6793, 0.7201], ["O", 0.4331, 0.8017, 0.7885], ["O", 0.6908, 0.0258, 0.6778], ["O", 0.329, 0.1653, 0.6332], ["Sc", 0.8281, 0.5017, 0.6603], ["O", 0.0143, 0.1528, 0.9135], ["Sc", 0.0007, 0.8374, 0.6587], ["Sc", 0.0082, 0.3443, 0.6471], ["O", 0.1943, 0.3275, 0.961], ["Sc", 0.0589, 0.0715, 0.7066], ["Ca", 0.313, 0.3057, 0.7385], ["Ca", 0.9868, 0.4877, 0.8833], ["O", 0.8333, 0.3058, 0.909], ["O", 0.2885, 0.8259, 0.6832], ["Ca", 0.4999, 0.0567, 0.7749], ["O", 0.4775, 0.2391, 0.7461], ["O", 0.2664, 0.6282, 0.7377], ["O", 0.1567, 0.0529, 0.7391], ["Ca", 0.4872, 0.3386, 0.6663], ["Sc", 0.833, 0.0086, 0.655], ["O", 0.5774, 0.7545, 0.7083], ["Sc", 0.166, 0.6685, 0.6558], ["Sc", 0.0615, 0.4758, 0.8246], ["O", 0.5088, 0.6559, 0.9027], ["O", 0.9943, 0.9988, 0.9622], ["Sc", 0.176, 0.1854, 0.6534], ["O", 0.67, 0.3134, 0.9608], ["O", 0.8825, 0.8879, 0.6871], ["Sc", 0.1698, 0.8139, 0.8768], ["Ca", 0.488, 0.8255, 0.6678], ["O", 0.9905, 0.6689, 0.6826], ["Sc", 0.9365, 0.5983, 0.7792], ["Ca", 0.5039, 0.8276, 0.9327], ["Sc", 0.9516, 0.2682, 0.7643], ["O", 0.5049, 0.5021, 0.6362], ["O", 0.8527, 0.8702, 0.9047], ["Ca", 0.6505, 0.6675, 0.6649], ["O", 0.7153, 0.159, 0.8496], ["O", 0.815, 0.6516, 0.9617], ["Ca", 0.5169, 0.0005, 0.872], ["O", 0.0427, 0.8731, 0.8591], ["O", 0.5063, 0.1259, 0.9099], ["Sc", 0.062, 0.1965, 0.831], ["O", 0.3146, 0.8329, 0.9088], ["O", 0.6752, 0.8428, 0.9603], ["O", 0.1619, 0.3305, 0.63], ["O", 0.4657, 0.5701, 0.7701], ["Sc", 0.6574, 0.166, 0.6576], ["O", 0.7392, 0.1957, 0.7695], ["O", 0.9623, 0.2785, 0.8058], ["Sc", 0.0504, 0.0335, 0.8829], ["Ca", 0.3459, 0.0223, 0.7186], ["Sc", 0.9146, 0.8627, 0.8292], ["Ca", 0.3214, 0.6032, 0.8707], ["Sc", 0.3282, 0.9982, 0.6553], ["O", 0.511, 0.8015, 0.8556], ["Ca", 0.7114, 0.9877, 0.7213], ["O", 0.8313, 0.1725, 0.6313], ["O", 0.7608, 0.5178, 0.7551], ["Sc", 0.2684, 0.5343, 0.7782], ["Sc", 0.6688, 0.7984, 0.8786], ["Sc", 0.1724, 0.6687, 0.9365], ["Sc", 0.0982, 0.929, 0.7741], ["Ca", 0.8164, 0.4925, 0.9363], ["O", 0.1632, 0.3461, 0.7631], ["O", 0.8242, 0.1496, 0.9599], ["O", 0.3251, 0.1528, 0.9608], ["O", 0.5455, 0.2322, 0.8088], ["Ca", 0.6976, 0.3295, 0.7279], ["O", 0.1443, 0.6494, 0.8522], ["O", 0.8697, 0.4653, 0.8142], ["O", 0.259, 0.2603, 0.6923], ["Ca", 0.9796, 0.8137, 0.9354], ["O", 0.3236, 0.6808, 0.6342], ["O", 0.1786, 0.834, 0.9601], ["Sc", 0.8278, 0.9855, 0.9354]]}, "definitions": "The barrier for holes is the channel's valence edge less the insulator's, and that for electrons is the insulator's conduction edge less the channel's. By our own rule, the glass's valence edge passes over one filled level for every 20 anions, which in oxides usually puts it 0.2 to 0.7 eV under the highest, and with nitrogen can put it further. Its conduction edge passes over up to as many empty levels that are spread over fewer than ten atoms.", "run_times": ["r²SCAN and HSE06 on the channel's crystal (4 atoms): 11 s on 16 vCPUs (Intel Xeon).", "melt, quench and vibrations of the glass with PET-MAD, 6 runs (108 atoms): 1,747 to 2,456 s each on 4 vCPUs (AMD EPYC).", "r²SCAN relaxation of the glass in the DFT code, 6 runs (108 atoms): 150 to 743 s each on 16 vCPUs (AMD EPYC, Intel Xeon).", "levels of the glass in the DFT code, once with HSE06 and twice with dielectric-dependent PBE0, 6 runs (108 atoms): 341 to 473 s each on 16 vCPUs (AMD EPYC, Intel Xeon).", "melt and quench of the insulator on the channel with PET-MAD, 10 runs (292 atoms): 1,396 to 2,724 s each on 16 vCPUs (AMD EPYC).", "r²SCAN relaxation of the stack in the DFT code, 10 runs (382 atoms): 433 to 1,124 s each on 16 vCPUs (Intel Xeon)."]}